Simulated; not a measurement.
{"fragment": "HF", "formula": "HF", "face": "C54-TiSi₂(111)", "about": "Part of a network of reactions for the thermal atomic layer deposition of TiSi2 on itself. The slab was cut from the crystal at rev-vdW-DF2's lattice (a = 4.805, b = 8.267, c = 8.541 Å), and is 6.9 Å thick, with its lowest 42% of atoms held and Si outermost. In rev-vdW-DF2 it had the lowest surface energy of 26 endings of 9 low-index faces that aren't polar, each in its smallest cell, at chemical potentials midway between those of the film's equilibria with its two neighbouring solids. In rev-vdW-DF2's tests of this slab with Cl, CO and an adatom, a finer k-mesh than the energies' moved an energy of adsorption by up to 0.01 eV (1.1%), a wider cell (where the site was the same) by 0.006 eV (0.5%), and more held layers by 0.04 eV (3.5%), where the percentages are of those energies' mean size. The film is taken to be this form of the crystal, though it may grow in another, or be amorphous.", "method": "Plane-wave PAW DFT. rev-vdW-DF2 made the structures and vibrations, from starts that learned potentials proposed, and r²SCAN+rVV10, optB88-vdW and RPBE are single points on those structures. optB88-vdW is close kin to rev-vdW-DF2, so their agreement shows little, and RPBE has no dispersion, so it binds large fragments too weakly. A star marks what is adsorbed. Each fragment is alone in its cell on a clean face, where a film that grows is crowded and rough. Energies are electronic, with no zero-point energy unless they say so. The slab is Ti24Si48, with its lowest 30 atoms held, in a cell of 1.36 nm² by 22.5 Å, with a dipole correction. Its k-mesh is 2×2 shifted for structures and 3×3 for energies, which are extrapolated from a Gaussian smearing of 0.2 eV. Each energy had a search for lower electronic states. rev-vdW-DF2's also tested for a magnet, and the other methods have spin only where it found one. Free molecules and solids were relaxed in rev-vdW-DF2 too, in cells and meshes of their own, and each method has one cutoff for them and the slab. Atoms count as bonded within 1.22 times the sum of their covalent radii plus 0.1 Å, and hollows of different stacking aren't told apart. Wavenumbers are with the slab held still, so by the reduced mass the stretch of a bond to one of its atoms is too low, by up to about half where that atom is much the lighter.", "search": "The learned potential PET-MAD relaxed 32 starts, which were made by docking it at random sites. It then tried 16 changes to the lowest. Another learned potential relaxed 48 more starts. DFT relaxed 5 of the proposed structures.", "known_errors": ["Against 9 binding energies of H, O and small molecules on Ru, Rh and Ir, derived from measurements, the mean absolute error was 0.33 eV (29% of the mean size) in rev-vdW-DF2, 0.49 (43%) in r²SCAN+rVV10, 0.33 (29%) in optB88-vdW and 0.29 (25%) in RPBE. In rev-vdW-DF2, all of them were too strong. RPBE's error is mostly that of NH₃ and two alkanes, which it binds too weakly or not at all. In rev-vdW-DF2, 7 differences between them of over 0.2 eV (0.61 on average) were 25% off, and 100% had the right sign. So rev-vdW-DF2 missed our pass mark (0.2 eV and 25%, with differences under 50% off and 85% right in sign). Trends between faces are barely tested. No measured case had a halogen, a precursor or a large ligand, or was on Mo or a compound.", "A random 75 early fragments were searched again, about three times as hard and from another seed. In rev-vdW-DF2 that found a state over 0.1 eV lower (3% of a mean formation energy) in 6 of them, by at most 0.8 eV. The larger ones among them had had about 50 to 65 starts on PET-MAD, where later ones have 112."], "adsorption_energy_eV": {"reaction": "HF(g) → HF*", "rev-vdW-DF2": -0.21, "r²SCAN+rVV10": -0.23, "optB88-vdW": -0.22, "RPBE": -0.05, "range": "0.18 eV, 101% of their mean size (0.02 eV without RPBE)", "signs": "agree"}, "desorption": {"about": "Whole, by detailed balance with an ideal gas, assuming that every collision sticks with no barrier, on 15 sites a nm². It may react sooner. The adsorbate's atoms vibrate harmonically on a rigid slab, with imaginary modes and those under 50 cm⁻¹ raised to that, which understates the entropy of what is loosely bound.", "°C": [200, 300, 400], "rev-vdW-DF2_zero_point_change_on_adsorbing_eV": 0.03, "free_energy_of_adsorption_at_10_Pa_eV": {"rev-vdW-DF2": [0.71, 0.9, 1.08], "r²SCAN+rVV10": [0.69, 0.88, 1.06], "optB88-vdW": [0.7, 0.88, 1.06], "RPBE": [0.87, 1.05, 1.23]}, "log10_rate_constant_per_s": {"rev-vdW-DF2": [11.9, 12.1, 12.3], "r²SCAN+rVV10": [11.7, 11.9, 12.1], "optB88-vdW": [11.7, 12.0, 12.1], "RPBE": [13.5, 13.5, 13.4], "range": [1.8, 1.6, 1.3], "range_without_RPBE": [0.2, 0.2, 0.2]}}, "in_rev-vdW-DF2": {"bonded": "no bond to the slab", "bonds_to_the_slab_Å": "none, and the nearest contact is 2.55 Å", "own_bonds_Å": {"F1–H2": 0.95}, "bader_charge_e": -0.09, "bader_charges_e": {"F1": -0.73, "H2": 0.64}, "work_function_eV": {"clean": 4.68, "with_it": 5.03}, "largest_move_of_a_slab_atom_Å": 0.06, "wavenumbers_cm-1": "26 51 84 293 345 3567", "structure_Å": "F1 0.00 0.00 2.28; H2 0.28 -0.52 1.54"}, "run_times": ["a search for a fragment's poses with the learned potential PET-MAD (74 atoms): 188 s on 16 vCPUs (AMD EPYC).", "relaxations with a learned potential, and not DFT (74 atoms): 9 s on one shared H100.", "rev-vdW-DF2 relaxation of a slab, 6 runs (72 to 74 atoms): 25 to 161 s each on 16 vCPUs (AMD EPYC).", "rev-vdW-DF2 single point on a slab, with a search for lower electronic states, 3 runs (72 to 74 atoms): 15 to 280 s each on 16 vCPUs (AMD EPYC).", "r²SCAN+rVV10 single point on a slab, with a search for lower electronic states, 2 runs (72 to 74 atoms): 68 to 85 s each on 16 vCPUs (AMD EPYC).", "optB88-vdW single point on a slab, with a search for lower electronic states, 2 runs (72 to 74 atoms): 23 to 46 s each on 16 vCPUs (AMD EPYC).", "RPBE single point on a slab, with a search for lower electronic states, 2 runs (72 to 74 atoms): 31 to 37 s each on 16 vCPUs (AMD EPYC).", "rev-vdW-DF2 force constants of an adsorbate by finite differences in the DFT code (74 atoms): 209 s on 16 vCPUs (AMD EPYC)."]}